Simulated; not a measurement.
{"formula": "SnO2", "space_group": "P4_2/mnm", "property": "point defect", "of": {"defect": "Ga on Sn's site"}, "method": {"name": "HSE06 supercell at one k-point, with the atoms held where r²SCAN left them after a search in PBEsol, and corrected for its size", "program": "VASP 6.6.1, with our DFT code for the band gap and the permittivities, and pydefect 0.10.1 for the correction", "known_error": "Only two deep acceptors' levels were checked, which were 0.06 and 0.13 eV deeper than measured; it binds localised holes less deeply than our study in r²SCAN, by up to 2 eV in the widest gaps."}, "notes": ["Charges from +1 to −1 were calculated, in a supercell of 72 atoms whose images lie 9.5 Å apart. There, at one mean-value k-point, away from Γ, VASP relaxed nine defect structures with PBEsol, and then, with r²SCAN, the best at each charge that the defect held. A relaxation stops, often at its first step in the second functional, once it is predicted to gain under 4 meV more in the first or 8 meV in the second, and that gain is counted. One that runs out of steps may have up to 50 meV left. The size correction (after Kumagai and Oba) uses a static permittivity of 9.6 to 11.9 by axis.", "VASP then ran HSE06 on three of the defect's structures and on the perfect cell, with the atoms held. Those are the states that were stable in r²SCAN or might become so, and the hybrid hasn't tested any other charge. The valence-band top is the perfect cell's highest level, moved by r²SCAN's step from its k-point to the true top, and the gap of 2.8 eV is HSE06's by our DFT code. These values leave out spin–orbit coupling, which hardly changes the ground state's gap.", "This Ga has no valence electron left to give once the defect's charge is −1, so at +1 the further holes are on the host's atoms, some of which may have formed a new bond. Only the nearest neighbours are listed, so longer bonds may be left out.", "The remaining notes are on the crystal's structure and ground state.", "The gap of an oxide of Zn, Cd, In or tetravalent Sn in r²SCAN is often half the real one."], "caution": "Some of these results are doubtful; see the notes after them.", "values": {"host_band_gap_eV": 2.84, "stable_charges": [1, 0, -1], "further_charges_may_be_stable": true, "transition_levels": [{"charges": "+1/0", "above_valence_band_eV": 0.41, "below_conduction_band_eV": 2.43}, {"charges": "0/-1", "above_valence_band_eV": 0.65, "below_conduction_band_eV": 2.19}]}, "structure": {"cell": {"a": 4.76, "c": 3.201}, "sites": [["Sn", "2a", 0, 0, 0], ["O", "4f", 0.3059, 0.3059, 0]], "relaxed_in": "r²SCAN", "starting_structure": "a calculated one from the Materials Project"}, "ground_state": {"method": "r²SCAN", "program": "our DFT code", "energy_above_hull_meV_per_atom": 0, "magnetic_order": "none"}, "notes_on_the_results": {"notes": ["As the Fermi level rises through the gap, the defect's charge goes from +1 to 0, then −1. (+1/0) lies 0.41 eV above the valence-band top and 2.43 eV below the conduction-band bottom. (0/−1) lies 0.65 eV above the valence-band top and 2.19 eV below the conduction-band bottom.", "Counting from the valence-band top, the study from r²SCAN's energies, in the same gap, has (0/−1) at 0.93 eV. That study's energy at a charge of 0 isn't plain r²SCAN's, whose self-interaction tends to spread a carrier. The trapped hole's energy is taken from its orbital, as calculated in the same structure without that carrier.", "At a charge of −1, it has 6 O at 2.02 Å, where Sn had 6 O at 2.06 Å. At a charge of 0, with one unpaired electron and 77% of the atoms' spin on one O, it has 6 O at 1.93 to 2.12 Å, where Sn had 6 O at 2.06 Å. At a charge of +1, it has 6 O at 1.87 to 2.20 Å, where Sn had 6 O at 2.06 Å, and lies 0.3 Å off the site, and one O atom has moved 1.0 Å off its site.", "At a charge of +1, HSE06 leaves a force of 1.1 eV/Å, net of any in the perfect cell, on an atom, so that state might gain up to some tenths of an eV by relaxing. With self-interaction taken out, the study in r²SCAN traps a hole 0.93 eV from the valence-band top, at a charge of 0. Methods can differ by half an eV or more on such a carrier, even on one structure.", "No starting structure put a second hole into the first one's distortion, so a state with two may lie lower than any here, which would deepen its level or add one.", "In the study in r²SCAN, the last hole at a charge of +1 is bound hardly more deeply, if at all, than one that traps itself in the perfect crystal, which gains 0.19 eV with its self-interaction avoided. So it may belong or pass to the host, and that charge may not be stable. HSE06 often makes so wide a gap too narrow, by a few tenths of an eV or, in the widest, by over 2 eV, so levels may lie further from one edge or both than is given, and one just inside the true gap may be missed.", "The remaining notes are on the crystal's structure and ground state.", "The crystal's relaxation began in space group Pnnm with 6 atoms in the primitive cell, and ended within 0.03 Å of the higher symmetry of space group P4_2/mnm."]}, "run_times": {"this_property": ["Our DFT code, r²SCAN single point (6 atoms, 175 k-points): 5 s on 4 vCPUs (AMD EPYC).", "Our DFT code, HSE06 single point (6 atoms, 175 k-points): 10 s on 16 vCPUs (AMD EPYC).", "Our DFT code, r²SCAN single point with band energies (6 atoms, 250 k-points, bands at 4 k-points): 5 s on 4 vCPUs (AMD EPYC).", "Our DFT code, r²SCAN DFPT Γ-point phonons, permittivity and Born charges with their ground state (6 atoms, 192 k-points, further k-points of its own for the field's response): 42 s on 4 vCPUs (AMD EPYC).", "pydefect, finite-size charge corrections, 16 runs: 2 to 3 s each on 4 vCPUs (AMD EPYC), summing to 39 s.", "Its runs, timed or not, include those on the perfect crystal, and the semilocal search for the defect's structures."]}}